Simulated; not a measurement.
{"formula": "CaCrF6", "space_group": "R-3", "property": "orbital make-up of the electronic states", "method": {"name": "r²SCAN+U (U = 1 eV on Cr), with Löwdin's projections of the states", "program": "our DFT code", "known_error": "In our tests on eleven compounds of Cr to Ni, VASP's U, which acts on other orbitals than our DFT code's, gave the d states 1 to 9 points more of the valence edge, in one made the lowest empty state another band's, and moved the d states' centre up by up to 0.4 eV and the anion's p down by up to 0.6 in the five where those were compared, while another choice of orbitals often changes a share by 10 to 60% of itself."}, "notes": ["Our DFT code projects the states on free atoms' orbitals, made orthogonal by Löwdin's method, and our own script averages over energy, so counts and shares are approximate.", "A shell's centre is the mean energy of the middle 80% of its filled states, over all its element's atoms, and its marks are the means around their 10% and 90% points. Its count includes its share of the bonds, so a formally empty shell has one too.", "What a shell has below the lowest energy that is counted, as in the 2s bands of N, O and F, is left out, so its count can be short.", "Energies are from the valence-band top, and states are counted down to −12 eV. A shell may have gaps between its marks, so its centre is a mean and needn't be a level. Weight in a distant band can pull a mark far out, and the centre too.", "The U lowers the filled states of the shell that it acts on and raises the empty ones, so these figures depend on its size.", "The shares of the highest filled and the lowest empty state are means over any states that are degenerate with them. Those within 0.3 eV can differ, since a flatter band nearby can outweigh that state.", "The rest of the states lies in shells that aren't named, such as most elements' outer s, or in no orbital, as between the atoms. Most metals' empty p shells aren't projected on, so their neighbours' counts and shares take in part of that weight.", "The empty d shell of Ca is projected on for the shares, and not for the counts.", "The d shell of Ca is wide enough to take in part of the neighbours' states, so its weight in the filled states can be too high.", "The remaining notes are on the crystal's structure and ground state.", "In our tests on five chlorides and bromides, the gap in r²SCAN with a U was up to 1.5 eV too narrow. We have tested no fluoride, whose gap may be several eV too narrow.", "r²SCAN+U can choose the wrong magnetic order, or give one to a crystal that really has none."], "caution": "The crystal's structure or ground state is in some doubt; see the notes after the results.", "structure": {"cell": {"a": 5.271, "c": 14.246}, "sites": [["Ca", "3a", 0, 0, 0], ["Cr", "3b", 0, 0, 0.5], ["F", "18f", -0.0187, 0.2721, 0.4255]], "relaxed_in": "r²SCAN+U (U = 1 eV on Cr)", "starting_structure": "a measured one from the Crystallography Open Database"}, "values": {"filled_shells": {"Cr 3d": {"electrons_per_atom": 3.6, "centre_eV": -3.29, "lower_mark_eV": -5.0, "upper_mark_eV": -0.1}, "F 2p": {"electrons_per_atom": 5.6, "centre_eV": -2.93, "lower_mark_eV": -4.7, "upper_mark_eV": -1.7}}, "shares_within_0.3_eV_of_the_valence_band_top_percent": {"Cr 3d": 55, "F 2p": 40, "Ca 3d": 1, "the rest": 4}, "shares_within_0.3_eV_of_the_conduction_band_bottom_percent": {"Cr 3d": 69, "F 2p": 26, "Ca 3d": 1, "the rest": 4}, "shares_of_the_highest_filled_state_percent": {"Cr 3d": 53, "F 2p": 43, "the rest": 3}, "shares_of_the_lowest_empty_state_percent": {"Cr 3d": 71, "F 2p": 22, "Ca 3d": 3, "the rest": 4}, "other_spins_edge_below_the_valence_band_top_eV": 1.61, "other_spins_edge_above_the_conduction_band_bottom_eV": 1.54, "top_and_bottom_have_opposite_spins": false}, "ground_state": {"method": "r²SCAN+U", "program": "our DFT code", "energy_above_hull_meV_per_atom": 0, "magnetic_order": "ferromagnetic", "kind_of_order_is_decided_in_this_method": false}, "notes_on_the_results": {"notes": ["The remaining notes are on the crystal's structure and ground state.", "The magnetic order is undecided, since the lowest states are too close to rank with confidence.", "The gap depends on the order: in r²SCAN+U and on the same k-points, another state, with opposed spins and no net moment, has a gap that is 0.10 eV wider.", "The electrons with a U may settle in several states, and this is the lowest that a search found in this cell."]}, "run_times": {"this_property": ["Our DFT code, r²SCAN+U single point with density of states, 2 runs (8 atoms, 6×6×6 k-mesh, 13×13×13 k-mesh for the density of states, spin-polarised): 11 to 18 s each on 16 vCPUs (AMD EPYC).", "Of these, the runs added for the analysis of the shells used 2.9 vCPU-minutes.", "Of these, the runs added for the analysis of the band edges used 4.8 vCPU-minutes."]}}